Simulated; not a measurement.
{"formula": "Sr2FeGe2O7", "space_group": "P2_12_12", "property": "relaxed structure and formation energy", "method": {"name": "r²SCAN+U (U = 2.5 eV on Fe)", "program": "dft", "known_error": "On oxides and halides with a U in our tests, it missed measured formation enthalpies by 0.03 eV per atom and volumes by 1% on average. Its competing phases and elements may have used any of our builds. Put on one zero, their energies agreed within 0.13 meV per atom in nine of ten, but about one magnetic run in fifty ended in another state."}, "notes": ["A learned potential took the relaxation's first steps, and DFT finished it. No distortion of lower symmetry was looked for, except any that an order of spins or orbitals brings, so the crystal may be unstable against one.", "The hull is built from a list of measured and predicted phases of these elements, in the same method. Most of those were relaxed by a learned potential and then loosely by DFT, which in a few left the potential's cell as it was.", "The energies of the metals with a U, and of O₂, F₂ and Cl₂, each have a shift that is fitted to measured formation enthalpies.", "A label such as O1 counts that element's sites, in the structure's order.", "The formation energy is relative to fcc Sr (ferromagnetic in r²SCAN, unlike the real metal; the moments lower that metal by about 8 meV per Sr atom), Fe's fitted energy, diamond Ge and O₂'s fitted energy.", "Our list of phases has no other structure of this formula, so none was compared.", "In our tests on oxides, the gap in r²SCAN with a U missed measured ones by 0.5 eV on average, and was about as often too wide as too narrow.", "r²SCAN+U can choose the wrong magnetic order, or give one to a crystal that really has none.", "With a U, an order of the d orbitals can distort a crystal far more than it really does."], "caution": "Some of these results are doubtful; see the notes after them.", "values": {"formation_energy_eV_per_atom": -2.416, "energy_above_hull_meV_per_atom": 0, "band_gap_eV": 1.44, "gap_is_direct": false, "least_direct_gap_eV": 1.48, "density_g_per_cm3": 4.48, "volume_Å3_per_atom": 15.1, "magnetic_order": "antiferromagnetic", "kind_of_order_is_decided_in_this_method": true, "net_moment_μB_per_formula_unit": 0.0, "dimensions_of_bonding": 3, "is_polar": false, "nearest_neighbours_Å": {"Ge–O": 1.72, "Fe–O": 1.98, "Sr–O": 2.57}, "neighbours": {"Sr": "8 O at 2.57 to 2.93 Å", "Fe": "4 O (2 at 1.98 and 2 at 1.99 Å) [FeO₄ tetrahedron, angles 105 to 114°]", "Ge": "4 O (1 at 1.72, 2 at 1.75 and 1 at 1.80 Å) [GeO₄ tetrahedron, angles 99 to 120°]", "O1": "2 Ge at 1.80 Å (133° apart) and 2 Sr at 2.59 Å", "O2": "1 Ge at 1.75 Å, 1 Fe at 1.98 Å (Ge–O–Fe 118°) and 2 Sr at 2.60 and 2.83 Å", "O3": "1 Ge at 1.72 Å and 3 Sr (1 at 2.61, 1 at 2.75 and 1 at 2.79 Å)", "O4": "1 Ge at 1.75 Å, 1 Fe at 1.99 Å (Ge–O–Fe 117°) and 2 Sr at 2.57 and 2.93 Å"}, "shortest_distances_of_other_pairs_Å": {"Fe–Ge": 3.19, "Sr–Ge": 3.26, "Ge–Ge": 3.3, "Sr–Sr": 3.88}, "lowest_mixture_of_other_formulas": [{"formula": "SrGeO3", "space_group": "P-1", "share_of_atoms": 0.833, "formation_energy_eV_per_atom": -2.61, "structure_is_from": "the Materials Project"}, {"formula": "Fe3O4", "space_group": "Imma", "share_of_atoms": 0.146, "formation_energy_eV_per_atom": -1.65, "structure_is_from": "the Materials Project"}, {"formula": "Fe", "share_of_atoms": 0.021}], "energy_above_that_mixture_meV_per_atom": 0}, "structure": {"cell": {"a": 8.206, "b": 8.336, "c": 5.297}, "sites": [["Sr", "4c", 0.1658, 0.3342, 0.0073], ["Fe", "2a", 0, 0, 0.5054], ["Ge", "4c", 0.1403, 0.6417, 0.5491], ["O", "2b", 0, 0.5, 0.683], ["O", "4c", 0.0764, 0.815, 0.709], ["O", "4c", 0.1369, 0.6376, 0.2239], ["O", "4c", 0.1803, 0.0867, 0.2942]], "relaxed_in": "r²SCAN+U (U = 2.5 eV on Fe)", "before_relaxation": {"source": "a guess, made by putting other elements into a known structure and scaling its cell", "space_group": "P-42_1m", "cell": {"a": 8.305, "c": 5.333}, "sites": [["Sr", "4e", 0.1668, 0.6668, 0.4941], ["Fe", "2a", 0, 0, 0], ["Ge", "4e", 0.3592, 0.8592, 0.0568], ["O", "2c", 0, 0.5, 0.8099], ["O", "4e", 0.361, 0.861, 0.7337], ["O", "8f", 0.0809, 0.1843, 0.7832]]}}, "notes_on_the_results": {"notes": ["The crystal's relaxation began in space group P-42_1m with 24 atoms in the primitive cell, and didn't keep that symmetry.", "Through its 8 O, Sr shares a face with 1 Sr, edges with 4 Sr and 3 Ge, and corners with 4 Fe and 3 Ge. Through its 4 O, Fe shares corners with 8 Sr and 4 Ge. Through its 4 O, Ge shares edges with 3 Sr, and corners with 3 Sr, 2 Fe and 1 Ge (Ge–O–Ge 133°).", "The lowest calculated mixture of competing phases rests on the fitted energy of Fe, with which that metal's compounds are usually off by 0.1 eV for each of its atoms, and seldom by over 0.3. Alloys and other metal-rich compounds of Fe are left out in r²SCAN+U, and one of them might lower the mixture.", "Occupations of the d shells' natural orbitals, out of 1 for each spin, with U = 2.5 eV on Fe: Fe, majority 1.00 × 2, 0.99 × 3 and minority 0.99, 0.10, 0.08, 0.06, 0.05.", "The electrons with a U may settle in several states, and this is the lowest that a search found in this cell. The orbitals with a U have less symmetry than the starting structure, and the atoms were free to follow.", "The band gap is indirect, from the zone-boundary point k = (0.5, 0, 0) to Γ. The least direct gap lies at Γ. Here k is in the reciprocal axes of the conventional cell."]}, "run_times": {"relaxation_and_ground_state": ["The learned potential PET-OMat, first guess at the structure, which DFT may not use (24 atoms): 12 s on 4 vCPUs (AMD EPYC).", "r²SCAN+U single point, 12 runs: from 13 s (24 atoms, 16 k-points, light settings) to 40 s (48 atoms, 8 k-points, spin-polarised, light settings) on 4 vCPUs, summing to 5.9 min.", "r²SCAN+U single point, 2 runs (48 atoms, 8 k-points, spin-polarised, light settings): 14 to 15 s each on 16 vCPUs (AMD EPYC).", "r²SCAN+U search for the lowest filling of the orbitals, 3 runs (24 atoms, spin-polarised, light settings): from 47 s (12 k-points) to 4.5 min (8 k-points) on 4 vCPUs (AMD EPYC), summing to 7.0 min.", "r²SCAN+U relaxation, 5 runs (24 atoms, spin-polarised): from 21 s (24 k-points, 4 steps) to 56 s (120 k-points, 2 steps) on 16 vCPUs (AMD EPYC), summing to 3.0 min.", "r²SCAN+U single point with band energies, 2 runs (24 atoms, 120 k-points, spin-polarised): 47 s (bands at 10 k-points) and 70 s (bands at 68 k-points) on 16 vCPUs (AMD EPYC).", "Together these used 2.3 vCPU-hours."]}}